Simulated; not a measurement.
{"formula": "NiFe2O4", "space_group": "Imma", "property": "the elastic constants, and the bulk, shear and Young's moduli", "method": {"name": "small strains, starting from the crystal as relaxed in r²SCAN", "program": "VASP 6.6.1", "run_in": "r²SCAN", "as_run": ["VASP strained the relaxed crystal, in r²SCAN."], "by_quantity": ["elastic constant C₁₁, elastic constant C₁₂, elastic constant C₁₃, elastic constant C₃₃, elastic constant C₄₄, elastic constant C₆₆: r²SCAN; in the model cell's axes, which needn't be the real crystal's"], "in_general": "The cell is strained slightly along each independent direction, its atoms are relaxed, and the elastic constants are read from the stresses, in the ground state's own method and magnetic order. The moduli are Hill's means for a dense polycrystal at 0 K. They say how a perfect crystal gives at first, and nothing of when it yields or breaks. Our DFT code, VASP or ABINIT gives the forces and stresses, and our own scripts fit the constants to them. Outside our DFT code they also relax the atoms, and they correct VASP's stress for its cutoff.", "caveats": ["The real crystal is a cubic inverse spinel, with Ni and Fe mixed on the octahedral sites. This is an ordered model of it, in Imma, whose a and b axes lie at 45° to the cube's."]}, "notes": ["VASP strained the relaxed crystal, in r²SCAN."], "structure": {"cell": {"a": 5.887, "b": 5.886, "c": 8.257}, "sites": [["Ni", "4a", 0, 0, 0], ["Fe", "4c", 0.25, 0.25, 0.25], ["Fe", "4e", 0, 0.25, 0.6223], ["O", "8h", 0, 0.0138, 0.2482], ["O", "8i", 0.2403, 0.25, 0.0082]], "relaxed_in": "r²SCAN", "starting_structure": "a calculated one from the Materials Project"}, "values": {"bulk_modulus_in_GPa": 198, "shear_modulus_in_GPa": 75, "Young's_modulus_in_GPa": 199}, "notes_on_the_results": {"notes": ["Elastic constants in GPa (atoms relaxed under strains of about 1%, x along a and y in the plane of a and b): C₁₁ = 315, C₁₂ = 133, C₁₃ = 148, C₂₂ = 307, C₂₃ = 163, C₃₃ = 272, C₄₄ = 79.8, C₅₅ = 83.8, C₆₆ = 64.1.", "A polycrystal, by Hill's mean: bulk modulus 198 GPa, shear modulus 74.7 GPa, Young's modulus 199 GPa, Poisson's ratio 0.33."]}, "run_times": {"this_calculation": ["The learned potential PET-OMat, finite-difference Hessian to precondition DFT's relaxation, 7 runs (14 atoms): 10 to 11 s each on 4 vCPUs (Intel Xeon), summing to 76 s.", "VASP, r²SCAN relaxation in a fixed cell for the elastic constants, 6 runs (14 atoms, 7×7×7 k-mesh, spin-polarised): from 25 min (3 steps) to 53 min (4 steps) on 32 vCPUs (AMD EPYC), summing to 3.2 h.", "VASP, r²SCAN relaxation in a fixed cell for the elastic constants (14 atoms, 7×7×7 k-mesh, spin-polarised, 2 steps): 18 min on 16 vCPUs (Intel Xeon).", "Together these used 106 vCPU-hours."]}}